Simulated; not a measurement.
{"formula": "InNF", "space_group": "C2/m", "property": "infrared spectrum", "method": {"name": "r²SCAN+rVV10, from the harmonic vibrations at Γ and the Born charges, with the response to a field in r²SCAN", "program": "dft", "known_error": "In our tests of r²SCAN on 200 measured infrared and Raman lines of 41 crystals, half of the frequencies were within 1.6% and nine in ten within 7%, soft ones worst, but no intensity was compared with a measurement."}, "notes": ["By symmetry, the optical modes are 5Ag + 4Bg, seen in Raman spectra alone; and 2Au + 4Bu, seen in infrared spectra alone.", "Only a few kinds of bond are examined in naming a mode's motion, so it may also stretch others.", "The lines are at their harmonic, transverse frequencies, and a negative one is imaginary. Stability away from Γ wasn't calculated. Intensities are areas, averaged over directions and for a mole of the formula as it's written. A relative one has the largest as 100, and is null where symmetry forbids the line. Brackets give the direction of the field that is absorbed. Only the main shares of the kinetic energy are given.", "The remaining notes are on the crystal's structure and ground state.", "The gap in r²SCAN+rVV10 is typically 20 to 30% too narrow, by our tests."], "caution": "Some of these results are doubtful; see the notes after them.", "values": {"infrared_active_lines": 6, "strongest_line_cm-1": null, "as_calculated_for_the_unstable_structure": {"strongest_line_cm-1": null, "its_intensity_km_per_mol": null, "total_intensity_km_per_mol": 510, "highest_polar_longitudinal_frequency_cm-1": 390, "lines": [{"frequency_cm-1": -37, "symmetry": "Au (∥ b)", "relative_intensity": 100, "raman_active": false, "kinetic_energy": "F 86%", "motion": "stretches In–F"}, {"frequency_cm-1": 12, "symmetry": "Bg", "relative_intensity": null, "raman_active": true, "kinetic_energy": "In 98%"}, {"frequency_cm-1": 30, "symmetry": "Bu (⊥ b)", "relative_intensity": 0, "raman_active": false, "kinetic_energy": "N 91%", "motion": "shifts N₂ groups"}, {"frequency_cm-1": 41, "symmetry": "Au (∥ b)", "relative_intensity": 0, "raman_active": false, "kinetic_energy": "N 91%", "motion": "shifts N₂ groups"}, {"frequency_cm-1": 43, "symmetry": "Ag", "relative_intensity": null, "raman_active": true, "kinetic_energy": "In 100%"}, {"frequency_cm-1": 56, "symmetry": "Bg", "relative_intensity": null, "raman_active": true, "kinetic_energy": "N 98%", "motion": "turns N₂ groups"}, {"frequency_cm-1": 69, "symmetry": "Bu (⊥ b)", "relative_intensity": 0, "raman_active": false, "kinetic_energy": "N 90%", "motion": "shifts N₂ groups"}, {"frequency_cm-1": 113, "symmetry": "Bu (⊥ b)", "relative_intensity": 77, "raman_active": false, "kinetic_energy": "F 86%", "motion": "stretches In–F"}, {"frequency_cm-1": 141, "symmetry": "Ag", "relative_intensity": null, "raman_active": true, "kinetic_energy": "In 84%, F 16%"}, {"frequency_cm-1": 181, "symmetry": "Ag", "relative_intensity": null, "raman_active": true, "kinetic_energy": "F 84%, In 16%", "motion": "stretches In–F"}, {"frequency_cm-1": 183, "symmetry": "Bg", "relative_intensity": null, "raman_active": true, "kinetic_energy": "N 100%", "motion": "turns N₂ groups"}, {"frequency_cm-1": 188, "symmetry": "Bg", "relative_intensity": null, "raman_active": true, "kinetic_energy": "F 99%", "motion": "stretches In–F"}, {"frequency_cm-1": 264, "symmetry": "Ag", "relative_intensity": null, "raman_active": true, "kinetic_energy": "F 99%", "motion": "stretches In–F"}, {"frequency_cm-1": 340, "symmetry": "Bu (⊥ b)", "relative_intensity": 62, "raman_active": false, "kinetic_energy": "F 86%", "motion": "stretches In–F"}, {"frequency_cm-1": 2388, "symmetry": "Ag", "relative_intensity": null, "raman_active": true, "kinetic_energy": "N 100%", "motion": "stretches N–N"}]}}, "structure": {"cell": {"a": 5.282, "b": 4.841, "c": 9.997, "beta": 102.45}, "sites": [["In", "4i", 0.1299, 0, 0.3362], ["N", "4g", 0, 0.3869, 0], ["F", "4i", 0.2563, 0, 0.5692]], "relaxed_in": "r²SCAN+rVV10", "starting_structure": "a calculated one from the Alexandria database"}, "ground_state": {"method": "r²SCAN+rVV10", "program": "dft", "energy_above_hull_meV_per_atom": 143, "magnetic_order": "none"}, "notes_on_the_results": {"notes": ["The mode at 37i cm⁻¹ would give the strongest line if its frequency were real. No line or strength counts as a value, since the structure is unstable.", "The Born charges, as means over directions and each element's atoms, are 1.70 for In, −0.03 for N and −1.67 for F.", "An imaginary frequency means that in r²SCAN+rVV10 the crystal would distort along that vibration. Moving the atoms along the vibration at 37i cm⁻¹ would lower the space group to C2."]}, "run_times": {"this_property": ["r²SCAN+rVV10 finite-difference Γ-point phonons with their ground state (6 atoms, 120 k-points): 15 s on 16 vCPUs (AMD EPYC).", "r²SCAN DFPT permittivity and Born charges with their ground state (6 atoms, 120 k-points, further k-points of its own for the field's response): 12 s on 16 vCPUs (AMD EPYC).", "Together these used 7.2 vCPU-minutes."]}}